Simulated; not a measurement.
{"property": "adsorption energy", "adsorbate": "ClF3", "adsorbate_name": "chlorine trifluoride", "adsorbate_formula": "ClF3", "surface": "a free monolayer of WSe₂", "series": ["Adsorption of fluorinating gases on a free monolayer of WSe₂, changing the gas", "Adsorption of the compounds MF3 on a free monolayer of WSe₂, changing the central atom M", "Adsorption of ClF3 on layered materials, changing the material"], "definition": "The energy of the slab with one adsorbate, less those of the relaxed clean slab and the free adsorbate, so that a negative one means binding. It has no zero-point, thermal or spin–orbit term.", "method": "Plane-wave PAW DFT, with a dipole correction and Gaussian smearing of 0.01 eV, extrapolated to none. r²SCAN+rVV10 relaxed the slabs at a cutoff of 570 eV with a shifted 2×2 mesh. rev-vdW-DF2, RPBE-D3, HSE06-D3 and ωB97M-V are self-consistent single points on those structures, at 510 eV (570 for ωB97M-V). D3 is the dftd3 library's, with zero damping for RPBE and Becke–Johnson damping for HSE06. The free adsorbate is in a box, at Γ. The DFT code's cutoffs are the middle of a smooth edge, and its single points have its search for lower electronic states. The slab's runs have no spin, and that with the adsorbate was tested for a magnetic state.", "slab": "The sheet has the bulk crystal's lattice, and one atom is held so that it can't drift. Its cell has 32 Se and 16 W, and one adsorbate on one side, which is 0.66 per nm².", "search": "The learned potential PET-MAD with D3 and another learned potential proposed poses from 208 starts and 48 further moves. DFT took a few steps in 10 trials, and went on to relax 3. The search was for the whole molecule, and didn't look for its reactions, whose products may lie much lower. Starts were put in contact, so a barrier may lie between the gas and a structure here.", "known_errors": "Against 9 measured energies of hydrocarbons, N₂ and CO on graphite or graphene, r²SCAN+rVV10 passed our check. It missed them by 0.01 eV on average (3% of their mean), and changes between like cases by 0.02 eV (7%). The other methods' errors in the energies were 6% in rev-vdW-DF2 and 6% in RPBE-D3. None of those adsorbates had Cl or F, so this case counts as unchecked. In 76 adsorptions of molecules on silicon and, less often, its oxide and nitride, mostly weak ones, the mean differences from our values corrected to CCSD(T) were 8% (0.05 eV) for r²SCAN+rVV10, 10% for rev-vdW-DF2, 12% for ωB97M-V, 15% for RPBE-D3 and 17% for HSE06-D3. In 70 random cases, two searches that were at least as thorough as this one differed by over 0.05 eV in five (by up to 1.2 eV, or about 50%), and in a sixth only one of them found a minimum with the molecule whole. So a lower structure is missed in a few per cent or more. In 25 cases, 1.3 to 2 times the area moved the energy by 0.02 eV on average (1%), and 0.19 at most. In 27 cases on nine crystalline faces, a slab half as thick again moved it by 0.01 eV on average (1%) and 0.08 at most, but on rutile TiO₂(110) the thickness moved it by up to 0.3 eV (12%).", "adsorption_energy_eV": {"r²SCAN+rVV10": -0.44, "rev-vdW-DF2": -0.48, "RPBE-D3": -0.44, "HSE06-D3": -0.36, "ωB97M-V": -0.17}, "agreement": "The 5 functionals agree on the sign. They span 0.31 eV, or 70% of r²SCAN+rVV10's value.", "in_r²SCAN+rVV10": {"geometry": {"about": "A bond here is a distance within 0.4 Å of the sum of two covalent radii, or 0.3 Å with H, and a partial one within about 0.7 Å.", "binding": "Its Cl is near enough to the surface's Se for a long or partial bond.", "bonds_to_the_surface": {"adsorbate Cl (which had bonds to 3 F) to surface Se (which had bonds to 3 W)": {"ang": [2.83], "bond_index_ICOBI": [0.17]}}, "height_of_its_lowest_Cl_over_the_outermost_Se_ang": 2.71, "its_most_changed_bonds_free_and_adsorbed_ang": {"Cl–F": [[1.614, 1.668], [1.713, 1.749], [1.713, 1.749]]}, "angles_free_and_adsorbed_deg": {"at its bonded Cl": [[87.7, 87.7, 175.5], [89.1, 89.1, 178.1]]}, "largest_move_in_the_slab_but_for_H_ang": {"Se": 0.03}, "shortest_distance_to_its_periodic_images_ang": 9.7}, "parts_of_the_energy_eV": {"straining_the_slab": 0.01, "straining_the_adsorbate": 0.07, "joining_the_two_in_those_shapes": -0.52}, "rVV10's_term_within_the_whole_eV": -0.2, "bader_charges_e": {"net_on_the_adsorbate's_atoms": -0.23, "at_its_closest_bonds_before_and_after": {"adsorbate Cl (which had bonds to 3 F)": [1.31, 1.14], "surface Se (which had bonds to 3 W)": [-0.59, -0.56]}}, "dipole_of_the_free_adsorbate_debye": 0.57, "shift_of_the_vacuum_level_on_adsorption_eV": 0.52, "vibrations": {"about": "Harmonic and unscaled. The slab is fixed. Modes against the surface are rough, and those under 100 cm⁻¹ aren't listed.", "free_per_cm": [741, 699, 522, 418, 326, 309], "adsorbed_per_cm": [625, 589, 491, 344, 341, 288, 114], "change_of_zero_point_energy_on_adsorption_eV": 0.0}, "structure": {"about": "In Å, from the slab's nearest atom, with z along the outward normal.", "cell_ang": [[13.2, 0.0, 0.0], [-6.6, 11.431, 0.0], [0.0, 0.0, 24.0]], "adsorbate": ["Cl 0.59 -0.34 2.74", "F -0.25 -1.88 2.76", "F 1.00 -0.58 4.34", "F 1.46 1.18 2.78"], "nearest_atoms_of_the_slab": ["Se 0.00 0.00 0.00", "Se -1.66 -2.86 0.04", "Se 1.65 2.87 0.04", "Se 1.65 -2.86 0.04", "Se 3.30 0.00 0.04", "W 0.00 -1.92 -1.63", "W 1.66 0.96 -1.63", "Se -1.66 2.87 0.04", "Se -3.31 0.00 0.04", "Se -0.01 -5.71 0.03"]}}, "orbital_levels_from_the_vacuum_eV": {"about": "A thin slab's edges differ from a thick crystal's, and may be those of either face. An empty level within 1.2 eV of the vacuum is left out.", "r²SCAN+rVV10": {"clean_slab_over_the_whole_zone": {"highest_filled": -5.35, "lowest_empty": -3.65}, "free_adsorbate": {"highest_filled": -8.42, "lowest_empty": -4.98}, "clean_slab_on_the_mesh": {"highest_filled": -5.4, "lowest_empty": -3.58}, "with_the_adsorbate_on_the_mesh": {"highest_filled": -5.92, "lowest_empty": -4.81, "shares_of_those_on_the_adsorbate": [0.0, 0.79]}}, "HSE06": {"clean_slab_over_the_whole_zone": {"highest_filled": -5.48, "lowest_empty": -3.44}, "free_adsorbate": {"highest_filled": -9.54, "lowest_empty": -4.42}, "clean_slab_on_the_mesh": {"highest_filled": -5.54, "lowest_empty": -3.36}, "with_the_adsorbate_on_the_mesh": {"highest_filled": -6.02, "lowest_empty": -4.45, "shares_of_those_on_the_adsorbate": [0.0, 0.77]}}}, "runs_below": "They are those on the slab with its adsorbate, and any that ran out of memory. The references' had like inputs, and are left out with their warnings. The first steps were stopped after six on purpose, which the DFT code can call a failure.", "run_times": ["relaxations with a learned potential, and not DFT (52 atoms): 32 s on one shared H100.", "search for poses with the learned potential PET-MAD-S 1.6.0 and D3 (52 atoms): 498 s on 16 vCPUs (AMD EPYC).", "r²SCAN+rVV10 first steps from several poses in the DFT code, 3 runs (52 atoms): 291 to 1,280 s each on 8 vCPUs (AMD EPYC, Intel Xeon).", "r²SCAN+rVV10 relaxation, 3 runs (52 atoms): 206 to 776 s each on 8 vCPUs (AMD EPYC, Intel Xeon).", "r²SCAN+rVV10 forces at displaced structures, for vibrations, in the DFT code (52 atoms): 1,597 s on 8 vCPUs (AMD EPYC).", "r²SCAN+rVV10 single point, 2 runs (52 atoms): 585 to 607 s each on 16 vCPUs (Intel Xeon).", "rev-vdW-DF2 and RPBE single points (52 atoms): 94 s on 8 vCPUs (Intel Xeon).", "run in the DFT code that needed more memory, 2 runs: 913 to 2,009 s each on 8 vCPUs (Intel Xeon).", "HSE06 single point (52 atoms): 642 s on 16 vCPUs (AMD EPYC).", "ωB97M-V single point (52 atoms): 3,678 s on 16 vCPUs (Intel Xeon)."]}